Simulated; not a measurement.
{"formula": "Y2BiO2", "space_group": "I4/mmm", "property": "plasma frequency and Fermi velocity", "method": {"name": "r²SCAN", "program": "The DFT code and BoltzTraP2 26.3.1", "known_error": "In our tests on 28 metals, its plasma frequencies missed the measured ones by 13% in the median and were mostly too high, most of all in the magnets Fe and FeSn, at 1.7 and 2.6 times the measured."}, "notes": ["BoltzTraP2 interpolated the bands from 1223 irreducible k-points. The sums over the Fermi surface are at 300 K, without spin–orbit coupling. The plasma frequency is Drude's, unscreened. All electrons are taken to have one mean free path λ, which isn't calculated. Correlations that make electrons heavier are left out."], "values": {"plasma_frequency_eV": 4.8, "rms_fermi_velocity_1e5_m_per_s": 12.3, "resistivity_times_mean_free_path_1e-16_ohm_m2": 26.3, "lowest_plasma_frequency_eV": 0.29, "highest_plasma_frequency_eV": 5.87, "resistivity_times_mean_free_path_along_best_axis_1e-16_ohm_m2": 17.5, "resistivity_times_mean_free_path_along_worst_axis_1e-16_ohm_m2": null}, "structure": {"cell": {"a": 3.869, "c": 13.49}, "sites": [["Y", "4e", 0, 0, 0.3314], ["Bi", "2a", 0, 0, 0], ["O", "4d", 0, 0.5, 0.25]], "relaxed_in": "r²SCAN", "starting_structure": "a calculated one from the Materials Project"}, "ground_state": {"method": "r²SCAN", "program": "dft", "energy_above_hull_meV_per_atom": 0, "magnetic_order": "none"}, "notes_on_the_results": {"notes": ["The plasma frequency is 5.87 eV in the ab plane and 0.29 along c, with a root mean square of 4.80.", "The resistivity times λ is 17.5 × 10⁻¹⁶ Ω m² in the ab plane and 6500 along c, with a harmonic mean of 26.3. A product of over 999 isn't given as a value, since it is only rough, and the k-mesh's noise can make it far too low."]}, "run_times": {"this_property": ["r²SCAN single point with band energies, 5 runs (5 atoms, 400 k-points): from 6 s (bands at 87 k-points) to 9 s (bands at 320 k-points) on 4 vCPUs (AMD EPYC), summing to 39 s.", "r²SCAN single point with band energies, 2 runs (5 atoms, 400 k-points): 5 s (bands at 525 k-points) and 10 s (bands at 1,223 k-points) on 16 vCPUs (AMD EPYC).", "BoltzTraP2, band interpolation and Boltzmann transport, 4 runs (5 atoms, 2 bands): from 6 s (87 irreducible k-points) to 13 s (1,223 irreducible k-points) on 4 vCPUs (AMD EPYC), summing to 32 s.", "Together these used 8.7 vCPU-minutes."]}}